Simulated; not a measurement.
{"material": "amorphous Nb₇₁Bi₂₉ oxide", "nominal_atomic_percent": {"Bi": 9.03, "Nb": 22.12, "O": 68.85}, "how_its_cells_were_made": "The learned potential PET-MAD-S 1.6 cooled 6 melts of about 100 atoms (starting temperature 3800 to 4200 K) at 85 to 93 K/ps, with its pressure corrected to DFT's, to 45% of their starting temperature, and then to 300 K in a few ps. VASP, in r²SCAN+rVV10 without spin, then relaxed each glass's atoms and volume at 0 K. Springs kept the hot anions from pairing. So fast a quench leaves more disorder than a real glass has, and the composition may really crystallise or unmix.", "cell": "Number 1 of 6. One cell's values scatter about the glass's.", "atoms_in_the_cell": {"Bi": 9, "Nb": 23, "O": 71}, "structure": {"method": "A learned potential's quench, last relaxed in r²SCAN+rVV10 by our DFT code.", "cubic_cell_side_angstrom": 11.642, "positions_angstrom": {"Bi": [[4.51, 0.02, 9.78], [5.59, 7.75, 10.48], [6.46, 10.97, 4.95], [9.6, 5.61, 2.71], [1.94, 5.74, 7.41], [11.04, 10.68, 9.33], [3.47, 3.55, 1.83], [8.0, 0.88, 1.34], [11.21, 8.47, 5.4]], "Nb": [[1.6, 8.08, 10.26], [7.48, 7.82, 5.41], [7.33, 9.05, 1.77], [7.55, 2.2, 9.9], [2.16, 1.83, 7.36], [9.84, 5.08, 6.15], [0.24, 8.26, 1.96], [1.53, 11.2, 0.8], [9.6, 7.85, 11.09], [4.52, 5.86, 4.44], [10.89, 0.43, 6.25], [5.53, 2.85, 6.21], [7.65, 10.66, 10.07], [10.49, 11.37, 3.1], [11.54, 5.01, 11.46], [8.76, 2.31, 4.98], [3.23, 9.32, 3.98], [6.78, 4.34, 0.61], [4.21, 3.77, 9.62], [0.09, 2.7, 1.99], [10.76, 3.16, 8.41], [4.66, 11.51, 1.61], [2.44, 9.68, 7.56]], "O": [[6.03, 3.33, 10.38], [7.75, 5.02, 2.02], [7.27, 8.58, 3.64], [9.0, 0.75, 6.2], [10.53, 1.32, 4.32], [10.96, 1.2, 8.18], [8.82, 10.46, 8.72], [11.53, 10.47, 7.22], [4.29, 7.88, 3.91], [5.65, 0.54, 0.03], [11.1, 6.1, 5.35], [3.42, 2.61, 6.39], [3.36, 7.82, 10.58], [3.85, 5.46, 2.76], [1.64, 8.35, 3.19], [10.58, 5.05, 7.93], [4.1, 9.44, 7.96], [10.62, 8.21, 3.35], [3.29, 6.11, 5.83], [5.46, 3.38, 7.96], [7.77, 1.59, 3.66], [5.68, 1.02, 6.04], [8.07, 2.96, 0.04], [0.53, 0.12, 11.11], [8.37, 7.65, 1.23], [0.11, 6.5, 1.35], [1.11, 3.77, 0.68], [9.82, 5.98, 11.13], [4.28, 1.34, 2.47], [8.05, 8.53, 10.25], [2.21, 9.39, 5.66], [10.2, 3.08, 6.47], [7.43, 3.19, 6.0], [6.22, 10.84, 2.47], [0.65, 3.4, 3.45], [6.66, 0.68, 9.13], [11.0, 8.36, 9.87], [11.02, 3.64, 10.25], [9.38, 4.13, 4.34], [10.44, 8.92, 0.7], [1.38, 1.2, 1.79], [3.29, 11.32, 0.0], [4.96, 4.01, 4.81], [6.29, 6.37, 4.79], [10.23, 1.22, 1.81], [8.37, 6.18, 6.32], [1.35, 9.04, 0.32], [8.58, 0.73, 10.71], [8.87, 10.64, 2.78], [1.79, 7.76, 8.15], [10.4, 4.11, 1.42], [0.91, 1.33, 6.01], [3.26, 2.24, 9.17], [5.78, 8.61, 0.82], [7.95, 10.38, 0.4], [6.46, 9.01, 6.28], [2.55, 0.01, 7.76], [5.86, 9.98, 9.95], [1.6, 9.85, 9.42], [9.16, 8.62, 5.7], [8.75, 2.96, 8.78], [3.52, 5.26, 8.74], [6.16, 5.83, 11.36], [4.46, 10.59, 4.64], [3.16, 10.36, 2.29], [11.0, 10.63, 4.83], [1.04, 3.27, 8.02], [5.57, 3.46, 1.6], [3.64, 4.03, 11.34], [0.26, 10.46, 2.21], [0.97, 6.17, 10.42]]}}, "density": {"method": "The volume that VASP's r²SCAN+rVV10 gave after the learned potential's quench.", "known_error": "It was 4% from the measured density (root mean square) in 45 oxide glasses and dense films.", "g_per_cm3": 5.42}, "thermal_conductivity": {"method": "Calculated by the harmonic theory of Allen and Feldman, in r²SCAN+rVV10 without spin, by our plane-wave PAW DFT code. That relaxed the cell's atoms again at its volume, to 0.003 eV/Å, and found its force constants by perturbation theory, at 500 eV and Γ. They were interpolated to 4×4×4 wavevectors, with the long-ranged forces of the Born charges. A mode's diffusivity sums its couplings to the others by the heat flux, and we gave that sum's delta function a Gaussian's standard deviation of 0.96 meV, which is four spacings of the lower half of the modes. The modes have Bose–Einstein statistics, and the structure is frozen at every temperature. Anharmonicity, the long free paths of sound waves, any electrons' heat and a film's interfaces are left out.", "known_error": "It usually reads low, and it failed its check on films. For about 55 bulk oxide glasses at room temperature, it gave a median 0.8 of the measured value, and 0.65 to 1.1 for eight in ten. About a quarter of those were measured as diffusivities, which we multiplied by our own heat capacities. For 19 oxide and nitride films the median was 0.8 too, but that range was 0.5 to 1.6, and it predicted the changes between one laboratory's films no better than assuming none. In–Zn and In–Ga–Zn oxides read 0.45 to 0.75, and no oxide of Hf or Zr could be checked. Other temperatures are nearly unchecked, and the cold values can be much lower still, as Si₃N₄'s was at 100 K.", "at_300_k_w_per_m_k": 0.627, "along_x_y_and_z_at_300_k_w_per_m_k": [0.622, 0.698, 0.562], "by_temperature_w_per_m_k": {"100 K": 0.339, "150 K": 0.448, "200 K": 0.527, "250 K": 0.585, "300 K": 0.627, "400 K": 0.683, "500 K": 0.716, "600 K": 0.736}}, "dielectric_response": {"method": "Perturbation theory in r²SCAN+rVV10 by our DFT code, on a shifted 2×2×2 mesh, with the ions' part from the harmonic modes at Γ. One soft mode can dominate that part in a cell.", "known_error": "These weren't themselves checked against measurements. In 356 oxide cells both constants were a median 2% above those of a method in VASP, whose static constant erred by about 25% against measured oxides. That one was 1.6 to 1.8 times too high for five of nine films with much La or Zr, and only 0.4 to 0.6 of the four highest measured constants, those of Nb₂O₅, SrTa₂O₆, LaLuO₃ and a bismuth borate.", "electronic_dielectric_constant": 4.58, "static_dielectric_constant": 32.1, "mean_born_charges_e": {"Bi": 4.59, "Nb": 5.95, "O": -2.51}}, "run_times": ["r²SCAN+rVV10 relaxation, perturbation theory with a field and Allen–Feldman sums in our DFT code (103 atoms): 815 s on 16 vCPUs (AMD EPYC)."]}